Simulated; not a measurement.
{"series": "Selective deposition: a molecule's loss from a layer of Si(nPr)(OMe)₃ [trimethoxy(propyl)silane] on amorphous WO₃ with 4.1 OH per nm² (a model of tungsten's native oxide), by each co-reactant", "what_changes": "the co-reactant", "about": "These values are gathered from the members' own records, and the series may have further members that aren't given here. A pair of members is compared in the methods that have both. The methods disagree on it if two put it in opposite orders, each by more than any stated margin, and it's otherwise too close to tell if one is within that margin. Signs are counted likewise. A percentage is null where the mean size is within the margin. Agreement between methods doesn't show that they're right.", "quantities": [{"quantity": "the energy of the fastest reaction's top, from the reactants, in eV", "methods_and_checks": ["Each member is the first loss from one small, full layer, of a molecule from its better-held half (or of the nearest pairs, for a disulfide). A molecule's going back as it came is left out of the losses by heat. Which sorts were searched depends on what lies near those molecules, such as a proton of the face's, so a difference between members may be their packings' doing. A lower path, or another reaction altogether, may exist. Plane-wave PAW DFT on slabs in the DFT code. Learned potentials proposed the structures, r²SCAN+rVV10 converged them, and any other method is a single point on those. Energies have no zero-point terms. The fastest of the searched reactions is taken for each member, by transition-state theory at 250 °C and 10 Pa, so its sort can change along the series. No rate can exceed the gas's collisions with a site. A star marks what is bound to the surface, and an amorphous face is one small patch, whose sites may not be typical. A product can fall back until its by-product leaves, or until a further step uses it up, which is assumed to take a second. An H atom that splits off an arriving molecule on a metal is assumed not to return. This method's transition states missed our check against measurements: r²SCAN+rVV10 put 18 of 19, mostly of small molecules on silicon and metals, lower against the gas than experiments do, and was off by 0.38 eV on average (76% of their mean size, or 3.7 decades in a rate at 250 °C), and rev-vdW-DF2 by 0.30 eV (59%). A second check judged r²SCAN+rVV10's mean errors by pass marks that we fixed beforehand. Its measurements are mostly of small molecules, and its desorptions mostly of weakly bound ones, near 200 K. The 55 free-energy barriers to desorption from metals were 22% off, mostly too high, which passes, but is no better than guessing one value for all (rev-vdW-DF2 was 30% off, mostly too low, and misses). Without Au and Ag r²SCAN+rVV10's error is 32%, which would miss. The 31 on bare oxides and graphite were 18% off, which passes (rev-vdW-DF2 was 29% off, and misses). The 20 prefactors of desorption were 1.5 decades off, mostly too high, which only just passes, but is no better than guessing one value for all. The 16 free-energy barriers to a first reaction on metals were 26% off, mostly too low, which misses (rev-vdW-DF2 was 26% off, mostly too low, and misses). The 14 free-energy barriers to a layer's decomposition on metals were 51% off, mostly too high, which misses, and is no better than guessing one value for all (rev-vdW-DF2 was 50% off, and misses). The worst was four times too high, in a perfect layer that left its fragments no free site, and 3 more layers gave no value. The 10 chances that a precursor reacts at a collision were 4.2 decades off, too high in 8, which misses, and is no better than guessing one value for all (rev-vdW-DF2 was 4.0 decades off, too high in 8, and misses). About half of those references are our estimates from the dose that saturates a face, whereas the calculation is for its best site. The 12 chances that H₂ or CH₄ reacts at a collision with a metal were 1.6 decades off, too high in 12, which passes (rev-vdW-DF2 was 1.0 decades off, too high in 10, and passes). The 43 full layers' densities were 27% off, which misses. On metals the outcome was right for 42 of 43 molecules that react on heating, and 18 of 27 that leave whole, which misses. Another 5 of its slowest cases hadn't ended. No rate was checked for a precursor of Mo, Ru or Hf, on a native oxide, or for any precursor on a layer. These are calculated steps on ideal slabs, and no forecast of whether or where a film grows, even where the methods agree. A rule that we built on such steps called 22 of 50 published cases of selective deposition rightly (44%), where always saying “no selectivity” gets 25."], "members": [{"member": "H₂ [hydrogen]", "note": "C₅H₁₃O₃Si* + H₂ → C₅H₁₄O₃Si + H*. In r²SCAN+rVV10 its products lie 0.24 eV above that top, which can matter more to its rate. D3's coefficients for W switch near these structures, by a step of about 0.13 eV for each such atom, so HSE06-D3(BJ)'s values are less sure. The layer is crowded, in that its weakest molecule gains 0.3 eV less than a lone one in r²SCAN+rVV10. Any one molecule's loss can relieve that, so a fast loss may only thin the layer.", "r²SCAN+rVV10": 2.03, "rev-vdW-DF2": 1.98, "optB88-vdW": 2.03, "HSE06-D3(BJ)": 2.0, "ωB97M-V": 2.2}, {"member": "H₂O [water]", "note": "C₅H₁₃O₂Si* + H₂O → C₅H₁₄O₃Si + H*. In r²SCAN+rVV10 its products lie 0.38 eV above that top, which can matter more to its rate. D3's coefficients for W switch near these structures, by a step of about 0.13 eV for each such atom, so HSE06-D3(BJ)'s values are less sure. The layer is crowded, in that its weakest molecule gains 0.3 eV less than a lone one in r²SCAN+rVV10. Any one molecule's loss can relieve that, so a fast loss may only thin the layer. ", "r²SCAN+rVV10": 0.53, "rev-vdW-DF2": 0.64, "optB88-vdW": 0.64, "HSE06-D3(BJ)": 0.76, "ωB97M-V": 0.65}], "agreement": {"margin": 0.03, "all methods": {"on_each_member's_sign": {"agree": 2, "disagree": 0}, "on_each_pair's_order": {"agree": 1, "disagree": 0}}, "rev-vdW-DF2 against r²SCAN+rVV10": {"on_each_member's_sign": {"agree": 2, "disagree": 0}, "on_each_pair's_order": {"agree": 1, "disagree": 0}, "mean_difference": 0.03, "mean_absolute_difference_as_percent_of_the_mean_size": 6.2, "mean_absolute_difference_in_changes_between_members_as_percent_of_their_mean_size": 10.7}, "optB88-vdW against r²SCAN+rVV10": {"on_each_member's_sign": {"agree": 2, "disagree": 0}, "on_each_pair's_order": {"agree": 1, "disagree": 0}, "mean_difference": 0.055, "mean_absolute_difference_as_percent_of_the_mean_size": 4.3, "mean_absolute_difference_in_changes_between_members_as_percent_of_their_mean_size": 7.3}, "HSE06-D3(BJ) against r²SCAN+rVV10": {"on_each_member's_sign": {"agree": 2, "disagree": 0}, "on_each_pair's_order": {"agree": 1, "disagree": 0}, "mean_difference": 0.1, "mean_absolute_difference_as_percent_of_the_mean_size": 10.2, "mean_absolute_difference_in_changes_between_members_as_percent_of_their_mean_size": 17.3}, "ωB97M-V against r²SCAN+rVV10": {"on_each_member's_sign": {"agree": 2, "disagree": 0}, "on_each_pair's_order": {"agree": 1, "disagree": 0}, "mean_difference": 0.145, "mean_absolute_difference_as_percent_of_the_mean_size": 11.3, "mean_absolute_difference_in_changes_between_members_as_percent_of_their_mean_size": 3.3}}}, {"quantity": "the fastest reaction's barrier from the bound molecule, in eV", "methods_and_checks": ["Each member is the first loss from one small, full layer, of a molecule from its better-held half (or of the nearest pairs, for a disulfide). A molecule's going back as it came is left out of the losses by heat. Which sorts were searched depends on what lies near those molecules, such as a proton of the face's, so a difference between members may be their packings' doing. A lower path, or another reaction altogether, may exist. Plane-wave PAW DFT on slabs in the DFT code. Learned potentials proposed the structures, r²SCAN+rVV10 converged them, and any other method is a single point on those. Energies have no zero-point terms. The fastest of the searched reactions is taken for each member, by transition-state theory at 250 °C and 10 Pa, so its sort can change along the series. No rate can exceed the gas's collisions with a site. A star marks what is bound to the surface, and an amorphous face is one small patch, whose sites may not be typical. A product can fall back until its by-product leaves, or until a further step uses it up, which is assumed to take a second. An H atom that splits off an arriving molecule on a metal is assumed not to return. This method's transition states missed our check against measurements: r²SCAN+rVV10 put 18 of 19, mostly of small molecules on silicon and metals, lower against the gas than experiments do, and was off by 0.38 eV on average (76% of their mean size, or 3.7 decades in a rate at 250 °C), and rev-vdW-DF2 by 0.30 eV (59%). A second check judged r²SCAN+rVV10's mean errors by pass marks that we fixed beforehand. Its measurements are mostly of small molecules, and its desorptions mostly of weakly bound ones, near 200 K. The 55 free-energy barriers to desorption from metals were 22% off, mostly too high, which passes, but is no better than guessing one value for all (rev-vdW-DF2 was 30% off, mostly too low, and misses). Without Au and Ag r²SCAN+rVV10's error is 32%, which would miss. The 31 on bare oxides and graphite were 18% off, which passes (rev-vdW-DF2 was 29% off, and misses). The 20 prefactors of desorption were 1.5 decades off, mostly too high, which only just passes, but is no better than guessing one value for all. The 16 free-energy barriers to a first reaction on metals were 26% off, mostly too low, which misses (rev-vdW-DF2 was 26% off, mostly too low, and misses). The 14 free-energy barriers to a layer's decomposition on metals were 51% off, mostly too high, which misses, and is no better than guessing one value for all (rev-vdW-DF2 was 50% off, and misses). The worst was four times too high, in a perfect layer that left its fragments no free site, and 3 more layers gave no value. The 10 chances that a precursor reacts at a collision were 4.2 decades off, too high in 8, which misses, and is no better than guessing one value for all (rev-vdW-DF2 was 4.0 decades off, too high in 8, and misses). About half of those references are our estimates from the dose that saturates a face, whereas the calculation is for its best site. The 12 chances that H₂ or CH₄ reacts at a collision with a metal were 1.6 decades off, too high in 12, which passes (rev-vdW-DF2 was 1.0 decades off, too high in 10, and passes). The 43 full layers' densities were 27% off, which misses. On metals the outcome was right for 42 of 43 molecules that react on heating, and 18 of 27 that leave whole, which misses. Another 5 of its slowest cases hadn't ended. No rate was checked for a precursor of Mo, Ru or Hf, on a native oxide, or for any precursor on a layer. These are calculated steps on ideal slabs, and no forecast of whether or where a film grows, even where the methods agree. A rule that we built on such steps called 22 of 50 published cases of selective deposition rightly (44%), where always saying “no selectivity” gets 25."], "members": [{"member": "H₂ [hydrogen]", "note": "C₅H₁₃O₃Si* + H₂ → C₅H₁₄O₃Si + H*. In r²SCAN+rVV10 its products lie 0.24 eV above that top, which can matter more to its rate. D3's coefficients for W switch near these structures, by a step of about 0.13 eV for each such atom, so HSE06-D3(BJ)'s values are less sure. The layer is crowded, in that its weakest molecule gains 0.3 eV less than a lone one in r²SCAN+rVV10. Any one molecule's loss can relieve that, so a fast loss may only thin the layer.", "r²SCAN+rVV10": 2.09, "rev-vdW-DF2": 2.04, "optB88-vdW": 2.11, "HSE06-D3(BJ)": 2.07, "ωB97M-V": 2.27}, {"member": "H₂O [water]", "note": "C₅H₁₃O₂Si* + H₂O → C₅H₁₄O₃Si + H*. In r²SCAN+rVV10 its products lie 0.38 eV above that top, which can matter more to its rate. D3's coefficients for W switch near these structures, by a step of about 0.13 eV for each such atom, so HSE06-D3(BJ)'s values are less sure. The layer is crowded, in that its weakest molecule gains 0.3 eV less than a lone one in r²SCAN+rVV10. Any one molecule's loss can relieve that, so a fast loss may only thin the layer. ", "r²SCAN+rVV10": 0.91, "rev-vdW-DF2": 0.94, "optB88-vdW": 0.99, "HSE06-D3(BJ)": 1.06, "ωB97M-V": 0.97}], "agreement": {"margin": 0.03, "all methods": {"on_each_member's_sign": {"agree": 2, "disagree": 0}, "on_each_pair's_order": {"agree": 1, "disagree": 0}}, "rev-vdW-DF2 against r²SCAN+rVV10": {"on_each_member's_sign": {"agree": 2, "disagree": 0}, "on_each_pair's_order": {"agree": 1, "disagree": 0}, "mean_difference": -0.01, "mean_absolute_difference_as_percent_of_the_mean_size": 2.7, "mean_absolute_difference_in_changes_between_members_as_percent_of_their_mean_size": 6.8}, "optB88-vdW against r²SCAN+rVV10": {"on_each_member's_sign": {"agree": 2, "disagree": 0}, "on_each_pair's_order": {"agree": 1, "disagree": 0}, "mean_difference": 0.05, "mean_absolute_difference_as_percent_of_the_mean_size": 3.3, "mean_absolute_difference_in_changes_between_members_as_percent_of_their_mean_size": 5.1}, "HSE06-D3(BJ) against r²SCAN+rVV10": {"on_each_member's_sign": {"agree": 2, "disagree": 0}, "on_each_pair's_order": {"agree": 1, "disagree": 0}, "mean_difference": 0.065, "mean_absolute_difference_as_percent_of_the_mean_size": 5.7, "mean_absolute_difference_in_changes_between_members_as_percent_of_their_mean_size": 14.4}, "ωB97M-V against r²SCAN+rVV10": {"on_each_member's_sign": {"agree": 2, "disagree": 0}, "on_each_pair's_order": {"agree": 1, "disagree": 0}, "mean_difference": 0.12, "mean_absolute_difference_as_percent_of_the_mean_size": 8.0, "mean_absolute_difference_in_changes_between_members_as_percent_of_their_mean_size": 10.2}}}, {"quantity": "the fastest reaction's effective free-energy barrier G at 250 °C and 10 Pa, in eV, such that its rate for a site is (kT/h) exp(−G/kT)", "methods_and_checks": ["Each member is the first loss from one small, full layer, of a molecule from its better-held half (or of the nearest pairs, for a disulfide). A molecule's going back as it came is left out of the losses by heat. Which sorts were searched depends on what lies near those molecules, such as a proton of the face's, so a difference between members may be their packings' doing. A lower path, or another reaction altogether, may exist. Plane-wave PAW DFT on slabs in the DFT code. Learned potentials proposed the structures, r²SCAN+rVV10 converged them, and any other method is a single point on those. Energies have no zero-point terms. The fastest of the searched reactions is taken for each member, by transition-state theory at 250 °C and 10 Pa, so its sort can change along the series. No rate can exceed the gas's collisions with a site. A star marks what is bound to the surface, and an amorphous face is one small patch, whose sites may not be typical. A product can fall back until its by-product leaves, or until a further step uses it up, which is assumed to take a second. An H atom that splits off an arriving molecule on a metal is assumed not to return. This method's transition states missed our check against measurements: r²SCAN+rVV10 put 18 of 19, mostly of small molecules on silicon and metals, lower against the gas than experiments do, and was off by 0.38 eV on average (76% of their mean size, or 3.7 decades in a rate at 250 °C), and rev-vdW-DF2 by 0.30 eV (59%). A second check judged r²SCAN+rVV10's mean errors by pass marks that we fixed beforehand. Its measurements are mostly of small molecules, and its desorptions mostly of weakly bound ones, near 200 K. The 55 free-energy barriers to desorption from metals were 22% off, mostly too high, which passes, but is no better than guessing one value for all (rev-vdW-DF2 was 30% off, mostly too low, and misses). Without Au and Ag r²SCAN+rVV10's error is 32%, which would miss. The 31 on bare oxides and graphite were 18% off, which passes (rev-vdW-DF2 was 29% off, and misses). The 20 prefactors of desorption were 1.5 decades off, mostly too high, which only just passes, but is no better than guessing one value for all. The 16 free-energy barriers to a first reaction on metals were 26% off, mostly too low, which misses (rev-vdW-DF2 was 26% off, mostly too low, and misses). The 14 free-energy barriers to a layer's decomposition on metals were 51% off, mostly too high, which misses, and is no better than guessing one value for all (rev-vdW-DF2 was 50% off, and misses). The worst was four times too high, in a perfect layer that left its fragments no free site, and 3 more layers gave no value. The 10 chances that a precursor reacts at a collision were 4.2 decades off, too high in 8, which misses, and is no better than guessing one value for all (rev-vdW-DF2 was 4.0 decades off, too high in 8, and misses). About half of those references are our estimates from the dose that saturates a face, whereas the calculation is for its best site. The 12 chances that H₂ or CH₄ reacts at a collision with a metal were 1.6 decades off, too high in 12, which passes (rev-vdW-DF2 was 1.0 decades off, too high in 10, and passes). The 43 full layers' densities were 27% off, which misses. On metals the outcome was right for 42 of 43 molecules that react on heating, and 18 of 27 that leave whole, which misses. Another 5 of its slowest cases hadn't ended. No rate was checked for a precursor of Mo, Ru or Hf, on a native oxide, or for any precursor on a layer. These are calculated steps on ideal slabs, and no forecast of whether or where a film grows, even where the methods agree. A rule that we built on such steps called 22 of 50 published cases of selective deposition rightly (44%), where always saying “no selectivity” gets 25."], "members": [{"member": "H₂ [hydrogen]", "note": "C₅H₁₃O₃Si* + H₂ → C₅H₁₄O₃Si + H*. In r²SCAN+rVV10 its products lie 0.24 eV above that top, which can matter more to its rate. In r²SCAN+rVV10 that rate is 10^-17.6 s⁻¹. D3's coefficients for W switch near these structures, by a step of about 0.13 eV for each such atom, so HSE06-D3(BJ)'s values are less sure. The layer is crowded, in that its weakest molecule gains 0.3 eV less than a lone one in r²SCAN+rVV10. Any one molecule's loss can relieve that, so a fast loss may only thin the layer.", "r²SCAN+rVV10": 3.18, "rev-vdW-DF2": 3.13, "optB88-vdW": 3.18, "HSE06-D3(BJ)": 3.15, "ωB97M-V": 3.35}, {"member": "H₂O [water]", "note": "C₅H₁₃O₂Si* + H₂O → C₅H₁₄O₃Si + H*. In r²SCAN+rVV10 its products lie 0.38 eV above that top, which can matter more to its rate. In r²SCAN+rVV10 that rate is 10^-5.6 s⁻¹. D3's coefficients for W switch near these structures, by a step of about 0.13 eV for each such atom, so HSE06-D3(BJ)'s values are less sure. The layer is crowded, in that its weakest molecule gains 0.3 eV less than a lone one in r²SCAN+rVV10. Any one molecule's loss can relieve that, so a fast loss may only thin the layer. ", "r²SCAN+rVV10": 1.93, "rev-vdW-DF2": 2.04, "optB88-vdW": 2.04, "HSE06-D3(BJ)": 2.16, "ωB97M-V": 2.05}], "agreement": {"margin": 0.05, "all methods": {"on_each_member's_sign": {"agree": 2, "disagree": 0}, "on_each_pair's_order": {"agree": 1, "disagree": 0}}, "rev-vdW-DF2 against r²SCAN+rVV10": {"on_each_member's_sign": {"agree": 2, "disagree": 0}, "on_each_pair's_order": {"agree": 1, "disagree": 0}, "mean_difference": 0.03, "mean_absolute_difference_as_percent_of_the_mean_size": 3.1, "mean_absolute_difference_in_changes_between_members_as_percent_of_their_mean_size": 12.8}, "optB88-vdW against r²SCAN+rVV10": {"on_each_member's_sign": {"agree": 2, "disagree": 0}, "on_each_pair's_order": {"agree": 1, "disagree": 0}, "mean_difference": 0.055, "mean_absolute_difference_as_percent_of_the_mean_size": 2.2, "mean_absolute_difference_in_changes_between_members_as_percent_of_their_mean_size": 8.8}, "HSE06-D3(BJ) against r²SCAN+rVV10": {"on_each_member's_sign": {"agree": 2, "disagree": 0}, "on_each_pair's_order": {"agree": 1, "disagree": 0}, "mean_difference": 0.1, "mean_absolute_difference_as_percent_of_the_mean_size": 5.1, "mean_absolute_difference_in_changes_between_members_as_percent_of_their_mean_size": 20.8}, "ωB97M-V against r²SCAN+rVV10": {"on_each_member's_sign": {"agree": 2, "disagree": 0}, "on_each_pair's_order": {"agree": 1, "disagree": 0}, "mean_difference": 0.145, "mean_absolute_difference_as_percent_of_the_mean_size": 5.7, "mean_absolute_difference_in_changes_between_members_as_percent_of_their_mean_size": 4.0}}}]}